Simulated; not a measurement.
{"formula": "Na6MgBr6Cl2", "space_group": "Fm-3m", "property": "effective masses", "method": {"name": "r²SCAN+rVV10 without spin–orbit coupling or phonons, as the bare bands' conductivity masses, averaged over each edge's carriers at 300 K", "program": "The DFT code and BoltzTraP2 26.3.1", "known_error": "In our tests against HSE06 with spin–orbit coupling, r²SCAN's mean masses were 8% off for the electrons of 12 semiconductors and 13% off for the holes of nine, which were mostly too light."}, "notes": ["The distance to the next band is the least at one k-point, among the states within 0.1 eV of the edge.", "Spin–orbit coupling splits a degenerate valence top, and in our tests on nine cubic crystals made the holes' density-of-states mass 1.8 times lighter.", "The remaining notes are on the crystal's structure and ground state.", "The gap of a halide in r²SCAN+rVV10 is typically 25 to 35% too narrow, by our tests."], "values": {"electron_mass_mₑ": 0.35, "electron_density_of_states_mass_mₑ": 0.35, "effective_density_of_conduction_states_at_300_K_per_cm3": 5.1e+18, "conduction_bottom_at": "Γ", "distance_to_the_next_conduction_band_eV": 1.12, "hole_mass_mₑ": 2.9, "hole_density_of_states_mass_mₑ": 7.9, "effective_density_of_valence_states_at_300_K_per_cm3": 5.6e+20, "valence_top_at": "Γ", "distance_to_the_next_valence_band_eV": 0.0}, "structure": {"cell": {"a": 11.528}, "sites": [["Na", "24d", 0, 0.25, 0.25], ["Mg", "4a", 0, 0, 0], ["Br", "24e", 0.234, 0, 0], ["Cl", "8c", 0.25, 0.25, 0.25]], "relaxed_in": "r²SCAN+rVV10", "starting_structure": "a calculated one, made by putting other elements into a structure from the Materials Project or the Crystallography Open Database and relaxing it with the learned potential PET-OMat"}, "ground_state": {"method": "r²SCAN+rVV10", "program": "dft", "energy_above_hull_meV_per_atom": 21, "magnetic_order": "none"}, "notes_on_the_results": {"notes": ["Three bands meet at the valence top, to within 5 meV."]}, "run_times": {"this_property": ["r²SCAN+rVV10 single point with band energies, 2 runs (15 atoms, 3×3×3 k-mesh): 7 s (bands at 10 k-points) and 18 s (bands at 24 k-points) on 4 vCPUs.", "r²SCAN+rVV10 single point with band energies, 4 runs (15 atoms, 3×3×3 k-mesh): from 11 s (bands at 57 k-points) to 22 s (bands at 320 k-points) on 16 vCPUs (Intel Xeon), summing to 64 s.", "BoltzTraP2, band interpolation and Boltzmann transport (15 atoms, 9 bands, 228 irreducible k-points): 6 s on 4 vCPUs (AMD EPYC).", "Together these used 19 vCPU-minutes."]}}